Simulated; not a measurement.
{"formula": "Ba8Bi3PI4", "space_group": "R-3m", "property": "relaxed structure and formation energy", "method": {"name": "r²SCAN+rVV10", "program": "our DFT code"}, "notes": ["A learned potential took the relaxation's first steps, and DFT finished it. No distortion of lower symmetry was looked for, except any that an order of spins or orbitals brings, so the crystal may be unstable against one.", "The values with spin–orbit coupling rest on a further run, with no atom moved. All the others leave it out. In our tests on six compounds, our DFT code and VASP differed by 0.01 eV per atom on average in the coupling's effect on the formation energy.", "The hull is built from a list of measured and predicted phases of these elements, in the same method. Most of those were relaxed by a learned potential and then loosely by DFT, which in a few left the potential's cell as it was.", "Without spin–orbit coupling, which lowers free atoms of Tl, Pb, Bi and Po, the cohesive energy is too high.", "A label such as Ba1 counts that element's sites, in the structure's order.", "Our list of phases has no other structure of this formula, so none was compared.", "Its two gaps alone don't show whether spin–orbit coupling has inverted the bands.", "Without spin–orbit coupling, the gap in r²SCAN+rVV10 of a compound of Pb, Bi or Po can be far wider than the real one, as it is in PbTe and Bi₂Te₃.", "With spin–orbit coupling a gap in r²SCAN+rVV10 is usually too narrow, unless the bands are inverted, so it needn't be nearer the real one than the gap without."], "caution": "Some of these results are doubtful; see the notes after them.", "values": {"formation_energy_eV_per_atom": -1.601, "energy_above_hull_meV_per_atom": 13, "cohesive_energy_eV_per_atom": 3.78, "band_gap_eV": 0.98, "density_g_per_cm3": 5.27, "volume_Å3_per_atom": 44.62, "magnetic_order": "none", "formation_energy_with_spin_orbit_eV_per_atom": -1.588, "band_gap_with_spin_orbit_eV": 0.59, "dimensions_of_bonding": 3, "is_polar": false, "nearest_neighbours_Å": {"Ba–P": 3.27, "Ba–Bi": 3.42, "Ba–I": 3.68}, "neighbours": {"Ba1": "3 Bi at 3.42 Å and 3 I at 3.68 Å", "Ba2": "1 P at 3.27 Å, 2 Bi at 3.44 Å and 3 I (2 at 3.68 and 1 at 3.83 Å) [BaPI₃, with angles of 84, 86, 92 and 175°]", "Bi": "6 Ba (2 at 3.42 and 4 at 3.44 Å) [octahedron, angles 81 to 99°]", "P": "6 Ba at 3.27 Å [PBa₆ octahedron, angles 86 to 94°]", "I1": "6 Ba at 3.83 Å [IBa₆ octahedron, angles 86 to 94°]", "I2": "6 Ba at 3.68 Å [IBa₆ octahedron, angles 81 to 99°]"}, "lowest_mixture_of_other_formulas": [{"formula": "Ba2BiI", "space_group": "R-3m", "share_of_atoms": 0.75, "formation_energy_eV_per_atom": -1.581, "structure_is_from": "OQMD"}, {"formula": "Ba2PI", "space_group": "R-3m", "share_of_atoms": 0.25, "formation_energy_eV_per_atom": -1.711, "structure_is_by_analogy": true}], "energy_above_that_mixture_meV_per_atom": 13}, "structure": {"cell": {"a": 10.02, "c": 24.635}, "sites": [["Ba", "6c", 0, 0, 0.241], ["Ba", "18h", 0.1591, 0.8409, 0.5713], ["Bi", "9d", 0.5, 0, 0.5], ["P", "3b", 0, 0, 0.5], ["I", "3a", 0, 0, 0], ["I", "9e", 0.5, 0, 0]], "relaxed_in": "r²SCAN+rVV10", "before_relaxation": {"source": "a calculated one from the Alexandria database", "space_group": "R-3m", "cell": {"a": 10.121, "c": 25.277}, "sites": [["Ba", "6c", 0, 0, 0.2403], ["Ba", "18h", 0.1584, 0.8416, 0.5703], ["Bi", "9d", 0.5, 0, 0.5], ["P", "3b", 0, 0, 0.5], ["I", "3a", 0, 0, 0], ["I", "9e", 0.5, 0, 0]]}}, "notes_on_the_results": {"notes": ["Through its 3 I, Ba1 shares edges with 3 Ba, and corners with 9 Ba (Ba–I–Ba 86 to 180°). Through its 1 P and 3 I, Ba2 shares edges with 5 Ba, and corners with 10 Ba (Ba–P/I–Ba 86 to 180°). That count leaves out Bi.", "The formation energy is relative to bcc Ba, rhombohedral Bi, black P (measured enthalpies usually start from red P or else from white P, which lies higher) and solid I₂.", "No moments survive from a start with parallel spins.", "Whether the band gap is direct is left open, since the calculated cell is nearly 4 copies of a smaller one, whose bands it folds together."], "on_the_method": {"known_error": "On compounds with a large volume per atom in our tests, it missed measured formation enthalpies by 0.06 eV per atom and volumes by 1.7% on average. Its competing phases and elements may have used any of our builds. Put on one zero, their energies agreed within 0.13 meV per atom in nine of ten, but about one magnetic run in fifty ended in another state."}}, "run_times": {"relaxation_and_ground_state": ["The learned potential PET-MAD, first guess at the structure, which DFT may not use (16 atoms): 13 s on 4 vCPUs (Intel Xeon).", "Our DFT code, r²SCAN+rVV10 single point, 2 runs (16 atoms, 16 k-points): 23 s and 34 s (spin-polarised) on 4 vCPUs (Intel Xeon).", "Our DFT code, r²SCAN+rVV10 relaxation, 3 runs (16 atoms): from 9 s (3×3×3 k-mesh, 2 steps) to 19 s (4×4×4 k-mesh, 2 steps) on 16 vCPUs (Intel Xeon), summing to 43 s.", "Our DFT code, r²SCAN+rVV10 single point with band energies (16 atoms, 3×3×3 k-mesh, bands at 39 k-points): 18 s on 16 vCPUs (Intel Xeon).", "Our DFT code, r²SCAN+rVV10 single point with band energies (16 atoms, 3×3×3 k-mesh, bands at 3 k-points): 29 s on 4 vCPUs (Intel Xeon).", "Our DFT code, r²SCAN+rVV10+SOC single point with band energies, 2 runs (16 atoms, 16 k-points): 16 s (with a search for the band edges over many further k-points) and 19 s (bands at 7 k-points) on 16 vCPUs (Intel Xeon).", "Together these used 32 vCPU-minutes."]}}